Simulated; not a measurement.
{"formula": "Rb2Sn(IO3)6", "space_group": "R-3", "property": "orbital make-up of the electronic states", "method": {"name": "r²SCAN, with Löwdin's projections of the states", "program": "our DFT code", "known_error": "In our tests on 61 crystals, our DFT code and VASP agreed within 0.05 eV on a centre and 1 point on a share nine times in ten, but another choice of orbitals often changes a share by 10 to 60% of itself, and typically moves a centre by 0.1 eV, or by 0.3 for an early metal's d and 0.7 for a metal's p."}, "notes": ["Our DFT code projects the states on free atoms' orbitals, made orthogonal by Löwdin's method, and our own script averages over energy, so counts and shares are approximate.", "A shell's centre is the mean energy of the middle 80% of its filled states, over all its element's atoms, and its marks are the means around their 10% and 90% points. Its count includes its share of the bonds, so a formally empty shell has one too.", "What a shell has below the lowest energy that is counted, as in the 2s bands of N, O and F, is left out, so its count can be short.", "Energies are from the valence-band top, and states are counted down to −12 eV, or −17 for Rb 4p and Sn 5s. A shell may have gaps between its marks, so its centre is a mean and needn't be a level. Weight in a distant band can pull a mark far out, and the centre too.", "The shares of the highest filled and the lowest empty state are means over any states that are degenerate with them. Those within 0.3 eV can differ, since a flatter band nearby can outweigh that state.", "The rest of the states lies in shells that aren't named, such as most elements' outer s, or in no orbital, as between the atoms. Most metals' empty p shells aren't projected on, so their neighbours' counts and shares take in part of that weight.", "These states are calculated without spin–orbit coupling, which would split I 5p, Rb 4p and Sn 5p.", "The remaining notes are on the crystal's structure and ground state.", "The gap in r²SCAN is typically 20 to 30% too narrow, by our tests."], "values": {"filled_shells": {"Rb 4p": {"electrons_per_atom": 6.0, "centre_eV": -7.93, "lower_mark_eV": -8.1, "upper_mark_eV": -7.7}, "Sn 5s": {"electrons_per_atom": 0.6, "centre_eV": -7.19, "lower_mark_eV": -11.0, "upper_mark_eV": -3.2}, "Sn 5p": {"electrons_per_atom": 0.9, "centre_eV": -4.73, "lower_mark_eV": -8.6, "upper_mark_eV": -2.1}, "I 5p": {"electrons_per_atom": 2.2, "centre_eV": -4.87, "lower_mark_eV": -7.5, "upper_mark_eV": -2.1}, "O 2p": {"electrons_per_atom": 5.0, "centre_eV": -2.14, "lower_mark_eV": -5.7, "upper_mark_eV": -0.5}}, "shares_within_0.3_eV_of_the_valence_band_top_percent": {"O 2p": 85, "I 5p": 5, "the rest": 10}, "shares_within_0.3_eV_of_the_conduction_band_bottom_percent": {"I 5p": 44, "O 2p": 28, "Sn 5s": 11, "the rest": 16}, "shares_of_the_highest_filled_state_percent": {"O 2p": 81, "I 5p": 6, "the rest": 13}, "shares_of_the_lowest_empty_state_percent": {"I 5p": 55, "O 2p": 28, "Sn 5p": 1, "the rest": 15}}, "structure": {"cell": {"a": 11.523, "c": 11.563}, "sites": [["Rb", "6c", 0, 0, 0.334], ["Sn", "3a", 0, 0, 0], ["I", "18f", 0.0177, 0.4033, 0.7786], ["O", "18f", 0.043, 0.5733, 0.3588], ["O", "18f", 0.0637, 0.1589, 0.1116], ["O", "18f", 0.0669, 0.5433, 0.1223]], "relaxed_in": "r²SCAN", "starting_structure": "a calculated one from the Materials Cloud three-dimensional crystals database, as copied in the data set Massive Atomic Diversity"}, "ground_state": {"method": "r²SCAN", "program": "our DFT code", "energy_above_hull_meV_per_atom": 0, "magnetic_order": "none"}, "notes_on_the_results": {"notes": ["The highest energy at which Rb 4p holds most of the states is −7.82 eV, and the next band begins 0.15 eV above that."]}, "run_times": {"this_property": ["Our DFT code, r²SCAN single point with density of states (27 atoms, 4×4×4 k-mesh, 8×8×8 k-mesh for the density of states): 45 s on 16 vCPUs (AMD EPYC)."]}}